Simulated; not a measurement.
{"formula": "LiInS2", "space_group": "Pna2_1", "property": "Bader charges", "method": {"name": "r²SCAN, with Bader's analysis of the density", "program": "our DFT code", "known_error": "In our tests on over 100 crystals, our DFT code's and VASP's mean charges of an element differed by 0.01 e in the median, and by about 0.3 e at most, in perchlorates, where our DFT code's match a calculation with all the electrons."}, "notes": ["A Bader charge is not an oxidation state: in a salt it's usually smaller, and in an alloy it also counts how the atoms share the space.", "Our own script averages the atoms' charges, and gives any maximum of the density on a bond between two like atoms of a non-metal or metalloid to those atoms.", "The remaining notes are on the crystal's structure and ground state.", "The gap in r²SCAN is typically 20 to 30% too narrow, by our tests."], "values": {"mean_charges_e": {"Li": 0.89, "In": 1.36, "S": -1.12}, "mean_basin_volumes_Å3": {"Li": 3.7, "In": 18.9, "S": 34.5}}, "structure": {"cell": {"a": 6.934, "b": 8.095, "c": 6.527}, "sites": [["Li", "4a", 0.0852, 0.1242, 0], ["In", "4a", 0.0812, 0.6256, 0.0019], ["S", "4a", 0.081, 0.6279, 0.3818], ["S", "4a", 0.083, 0.1231, 0.3751]], "relaxed_in": "r²SCAN", "starting_structure": "a measured one from the Crystallography Open Database"}, "ground_state": {"method": "r²SCAN", "program": "our DFT code", "energy_above_hull_meV_per_atom": 0, "magnetic_order": "none"}, "run_times": {"this_property": ["Our DFT code, r²SCAN single point with Bader charges (16 atoms, 120 k-points): 27 s on 4 vCPUs (AMD EPYC)."]}}